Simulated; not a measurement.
{"formula": "Y3Sc", "space_group": "Pmm2", "property": "a calculation that gave no result", "of": {"calculation": "magnetocrystalline anisotropy", "settings": {"functional": "r2SCAN", "self-consistent": false}}, "method": {"name": "magnetocrystalline anisotropy, for the crystal as relaxed in r²SCAN", "program": "dft"}, "notes": ["The remaining notes are on the crystal's structure and ground state.", "r²SCAN can give a metal moments that are too large, or that the real one lacks, and can choose the wrong order."], "caution": "The crystal's structure or ground state is in some doubt; see the notes after the results.", "structure": {"cell": {"a": 3.564, "b": 5.735, "c": 6.161}, "sites": [["Y", "1a", 0, 0, 0], ["Y", "1b", 0, 0.5, 0.3399], ["Y", "1c", 0.5, 0, 0.5104], ["Sc", "1d", 0.5, 0.5, 0.8369]], "relaxed_in": "r²SCAN", "starting_structure": "a calculated one from the Alexandria database"}, "ground_state": {"method": "r²SCAN", "program": "dft", "energy_above_hull_meV_per_atom": 35, "magnetic_order": "ferromagnetic"}, "notes_on_the_results": {"notes": ["The anisotropy is not settled, since the spins' response to spin–orbit coupling could not be solved.", "The remaining notes are on the crystal's structure and ground state.", "Another structure of this formula, one built by analogy with a form of Ho₃Sc, in space group P6_3/mmc, lies 12 meV per atom below the crystal."]}, "run_times": {"this_calculation": ["r²SCAN single point with force-theorem magnetic anisotropy, stopped by an error (4 atoms, 378 k-points, spin-polarised): 76 s on 16 vCPUs (Intel Xeon)."]}}